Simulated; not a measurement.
{"formula": "V12W3Mo", "space_group": "P4/mmm", "property": "magnetic ground state among collinear orders", "method": {"name": "r²SCAN", "program": "dft", "known_error": "On metals of V to Ni other than oxides and halides in our tests, it told rightly whether a magnet has a net moment or is an antiferromagnet in 82 of 96, made strong magnets' net moments 14% too large on average, and gave moments to 13 of 22 that have no magnetic order. Its competing phases and elements may have used any of our builds. Put on one zero, their energies agreed within 0.13 meV per atom in nine of ten, but about one magnetic run in fifty ended in another state."}, "notes": ["The moments are spins alone, and a site's is that within a sphere whose radius is about 0.4 of its atom's shortest bond.", "A label such as V1 counts that element's sites, in the structure's order.", "The values with spin–orbit coupling rest on a further run, with no atom moved and the spins started along c. All the others leave it out.", "Moments that are too large can reverse the polarisation's sign, as they do in iron.", "In our tests r²SCAN made most magnetic metals' net moments too large, a few by over half. A weak moment can be several times too large, and even a large one may not be real."], "caution": "Some of these results are doubtful; see the notes after them.", "structure": {"cell": {"a": 4.286, "c": 12.144}, "sites": [["V", "1a", 0, 0, 0], ["V", "1b", 0, 0, 0.5], ["V", "2g", 0, 0, 0.2513], ["V", "4i", 0, 0.5, 0.1259], ["V", "4i", 0, 0.5, 0.3751], ["W", "1c", 0.5, 0.5, 0], ["W", "2h", 0.5, 0.5, 0.2496], ["Mo", "1d", 0.5, 0.5, 0.5]], "relaxed_in": "r²SCAN", "starting_structure": "a calculated one from the Alexandria database"}, "values": {"magnetic_order": "ferromagnetic", "kind_of_order_is_decided_in_this_method": false, "net_moment_μB_per_formula_unit": 4.13, "magnetisation_T": 0.22, "site_moments_μB": {"V1": 0.85, "V2": 0.83, "V3": 0.23, "V4": 0.19, "V5": 0.18, "W1": -0.04, "Mo": -0.04}, "spin_polarisation_at_fermi_level_percent": -27, "with_spin_orbit": {"sizes_of_spin_moments_μB": {"V": {"from": 0.19, "to": 0.81}}, "net_spin_moment_μB_per_formula_unit": 4.2}, "without_it_on_the_same_k_points": {"sizes_of_spin_moments_μB": {"V": {"from": 0.17, "to": 0.86}}, "net_spin_moment_μB_per_formula_unit": 3.94}, "list_of_orders": [{"order": "parallel spins", "energy_meV_per_magnetic_atom": 0}, {"order": "spins opposed in all of the V1–V1 pairs at 4.29 Å (0.8 μB on only half of the V)", "energy_meV_per_magnetic_atom": 9.5}, {"order": "spins opposed in all of the V2–V3 pairs at 3.02 Å, none of the V1–V3 pairs at 3.05 Å and none of the V1–V1 pairs at 4.29 Å (0.3 to 0.7 μB on only 3/4 of the V)", "energy_meV_per_magnetic_atom": 12.9}]}, "ground_state": {"method": "r²SCAN", "program": "dft", "energy_above_hull_meV_per_atom": 15}, "notes_on_the_results": {"notes": ["By their coarse meshes of k-points, the list's energies can be several meV off.", "The polarisation is averaged over about 0.1 eV, and is negative since it favours the minority spin.", "The magnetic order is undecided, since the lowest states are too close to rank with confidence. One of them has opposed spins and no net moment, and the values are for another.", "This is the lowest state found from 70 collinear starts. The list's distances and energies, per magnetic atom, are from rougher runs with fewer k-points, on the structure relaxed from parallel spins. With the two compared states relaxed and with the full k-points, the best other state lies 2.2 meV per magnetic atom higher. The list leaves out further states, from +12.9 up. The atoms that count as magnetic here are 1/6 of the V."]}}